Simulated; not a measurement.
{"formula": "UAmO4", "space_group": "R-3m", "property": "band gap", "method": {"name": "HSE06, without phonons or spin–orbit coupling", "program": "our DFT code", "known_error": "In our tests on four magnetic dioxides of actinides, HSE06 missed the measured gap by 0.3 eV on average."}, "notes": ["The least direct gap is taken within one spin.", "With americium this gap may depend on the code: in our one test, of its diiodide, VASP's was 0.4 eV narrower than our DFT code's.", "HSE06 with spin–orbit coupling isn't set up here for magnets.", "Spin–orbit coupling, which is left out, splits a partly filled f shell, and may change this gap markedly.", "Coordinates of k are in the reciprocal axes of the conventional cell.", "The remaining notes are on the crystal's structure and ground state.", "Nearly all the compounds of Am from which the hull is built are copies of like elements' compounds, so a missing competing phase is likelier than usual.", "A partly filled 5f shell has several states in r²SCAN, and a calculation can end in one that is up to 0.1 eV per atom above the lowest, with another gap and another ranking of the magnetic orders. In our tests against measurement, r²SCAN bound trivalent americium too weakly, by about 0.8 eV for each Am atom, and tetravalent by 0.4. So it can make americium divalent where it really isn't.", "The ground state's moments on uranium and americium are the spins alone, without the orbital moments that spin–orbit coupling brings. The real moments on uranium and americium, and their order, may be quite different, or they may vanish.", "An order of f orbitals can distort a crystal far more here than it really does.", "r²SCAN puts the filled 5f levels of americium too high and the empty ones too low, so the real gap may be much wider than r²SCAN's, as it was by 1.5 to 2 eV in our tests of three dioxides.", "The ground state's two gaps alone don't show whether spin–orbit coupling has inverted the bands.", "r²SCAN+U can choose the wrong magnetic order, or give one to a crystal that really has none."], "caution": "The crystal's structure or ground state is in some doubt; see the notes after the results.", "values": {"band_gap_eV": 1.98, "gap_type": "indirect", "valence_top_at": "Γ", "conduction_bottom_at": "zone-boundary point k = (0.5, 0, 0.5)", "least_direct_gap_eV": 2.44, "least_direct_gap_at": "zone-boundary point k = (0, 0, 1.5)", "band_gap_with_spin_orbit_eV": null, "sizes_of_the_largest_moments_within_atomic_spheres_μB": {"Am": 5.48, "U": 0.92}}, "structure": {"cell": {"a": 3.911, "c": 18.217}, "sites": [["U", "3a", 0, 0, 0], ["Am", "3b", 0, 0, 0.5], ["O", "6c", 0, 0, 0.1174], ["O", "6c", 0, 0, 0.3674]], "relaxed_in": "r²SCAN+U (U = 1 eV on uranium)", "starting_structure": "a guess, made by putting other elements into another crystal's structure, with its cell estimated from like compounds, by learned potentials and a fit to DFT's volumes"}, "ground_state": {"method": "r²SCAN+U", "program": "our DFT code", "energy_above_hull_meV_per_atom": 0, "band_gap_eV": 0.61, "band_gap_with_spin_orbit_eV": 0.15, "magnetic_order": "ferromagnetic"}, "notes_on_the_results": {"notes": ["Both edges belong to the majority spin.", "The remaining notes are on the crystal's structure and ground state.", "One compound that might be among its lowest competing phases, U₉AmO₂₀ (structure by analogy, space group P-1, with 30 atoms in its primitive cell), went uncalculated, so the energy above the hull may be too low.", "An order of the f orbitals strains the crystal by up to 1.8% and shifts atoms by up to 0.02 Å, which is averaged out in the structure that is given."]}, "run_times": {"this_property": ["Our DFT code, HSE06 single point with band energies, 2 runs (6 atoms, 98 k-points, bands at 6 k-points, spin-polarised): 1.9 to 2.8 min each on 16 vCPUs (Intel Xeon).", "Our DFT code, PBEsol+U single point, 2 runs (6 atoms, 30 k-points, spin-polarised): 7 to 12 s each on 4 vCPUs (Intel Xeon).", "Our DFT code, PBEsol+U search for the lowest filling of the orbitals (6 atoms, 30 k-points, spin-polarised, light settings): 26 s on 4 vCPUs (Intel Xeon).", "Together these used 78 vCPU-minutes."]}}